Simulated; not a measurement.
{"formula": "Hg2V3Br8", "space_group": "C2/m", "property": "electric field gradients and quadrupole couplings", "method": {"name": "r²SCAN+U+rVV10 (U = 1 eV on V)", "program": "dft", "known_error": "These runs use the DFT code's usual PAW data, as the ground state did."}, "notes": ["The gradients are for atoms at rest. Vzz is the tensor's principal value of largest size. A coupling is the size of eQVzz/h, for the isotope's tabulated quadrupole moment Q (Stone, IAEA, INDC(NDS)-0833, 2021). A site's number counts its element's sites in the structure's order.", "Spin–orbit coupling is left out, which can move the gradients at and beside Hg. In our tests it moved some heavy elements' by next to nothing, and Bi's in Bi₂Se₃ by over half.", "We haven't compared a gradient at Hg with measurement, so the known error doesn't cover it.", "The gradients are those of the magnetic state, whose order, uneven filling of the orbitals or slight distortion can give a site a gradient or an asymmetry that the structure's symmetry forbids. Where it makes a site's atoms differ, the largest is given. An NQR line leaves out the hyperfine field of that order, which would split it.", "The remaining notes are on the crystal's structure and ground state.", "r²SCAN+U+rVV10 can choose the wrong magnetic order, or give one to a crystal that really has none."], "caution": "Some of these results are doubtful; see the notes after them.", "structure": {"cell": {"a": 17.705, "b": 7.414, "c": 6.453, "beta": 93.01}, "sites": [["Hg", "4i", 0.2528, 0, 0.992], ["V", "2a", 0, 0, 0], ["V", "4h", 0, 0.2582, 0.5], ["Br", "4i", 0.0847, 0, 0.3455], ["Br", "4i", 0.4128, 0, 0.6306], ["Br", "8j", 0.0796, 0.2411, 0.8445]], "relaxed_in": "r²SCAN+U+rVV10 (U = 1 eV on V)", "starting_structure": "a calculated one from the Alexandria database"}, "values": {"sites": {"Hg": {"Vzz_1e21_V_per_m2": 3.92, "asymmetry": 0.31, "Vzz_axis": "at 86° to its shortest bond (to Br)", "isotope": "201Hg", "quadrupole_coupling_size_MHz": 36.6, "highest_NQR_line_MHz": 18.6}, "V1": {"Vzz_1e21_V_per_m2": -5.32, "asymmetry": 0.01, "isotope": "51V", "quadrupole_coupling_size_MHz": 6.69, "highest_NQR_line_MHz": 1.43}, "V2": {"Vzz_1e21_V_per_m2": -3.47, "asymmetry": 0.18, "isotope": "51V", "quadrupole_coupling_size_MHz": 4.36, "highest_NQR_line_MHz": 0.932}, "Br1": {"Vzz_1e21_V_per_m2": 3.53, "asymmetry": 0.81, "isotope": "79Br", "quadrupole_coupling_size_MHz": 26.4, "highest_NQR_line_MHz": 14.5}, "Br2": {"Vzz_1e21_V_per_m2": -14.6, "asymmetry": 0.15, "isotope": "79Br", "quadrupole_coupling_size_MHz": 109, "highest_NQR_line_MHz": 54.5}, "Br3": {"Vzz_1e21_V_per_m2": -17.3, "asymmetry": 0.49, "isotope": "79Br", "quadrupole_coupling_size_MHz": 129, "highest_NQR_line_MHz": 67.3}}}, "ground_state": {"method": "r²SCAN+U+rVV10", "program": "dft", "energy_above_hull_meV_per_atom": 159, "magnetic_order": "ferromagnetic", "kind_of_order_is_decided_in_this_method": false}, "notes_on_the_results": {"notes": ["At V1, V2, Br1, Br2 and Br3, a coarser mesh of k-points may change the gradient by up to a quarter, or by 0.04 × 10²¹ V/m² where it is small.", "Where the asymmetry is near 1, Vzz's sign and axis say little.", "The remaining notes are on the crystal's structure and ground state.", "The crystal's strongest bonds, judged by their lengths, formed layers before its relaxation, and now form a three-dimensional network.", "The magnetic order is undecided, since the lowest states are too close to rank with confidence.", "The electrons with a U may settle in several states, and this is the lowest that a search found in this cell.", "The crystal comes out as a metal with its U, which suits insulators: a U favours moments, and an order of charges or orbitals that would open a gap can be missed."]}, "run_times": {"this_property": ["r²SCAN+U+rVV10 single point with electric field gradients (13 atoms, 480 k-points, spin-polarised): 2.7 min on 16 vCPUs (Intel Xeon).", "r²SCAN+U+rVV10 single point with electric field gradients on a coarser k-mesh as a check (13 atoms, 216 k-points, spin-polarised): 76 s on 16 vCPUs (Intel Xeon).", "Together these used 63 vCPU-minutes."]}}